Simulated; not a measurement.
{"property": "formation energy and charge levels of a defect in a 2D semiconductor or insulator", "host": "monolayer WSe₂ (2H)", "formula": "WSe2", "defect": "Mo on a site of W beside O on a site of Se", "symbol": "Mo_W–O_Se", "series": ["Atoms on a site of W, beside O on a site of Se, in monolayer WSe₂, with what is put in changing", "Monolayers with Mo on the site of a cation beside O on the site of an anion, with the host changing"], "method": "Plane-wave PAW DFT in our DFT code, on a free-standing monolayer that repeats only in its plane, with no symmetry and no vibrations. r²SCAN+rVV10 made 57 rough relaxations in a cell of 48 sites at one k-point, from different sites, remade bonds, random moves and net spins, and from the lowest neutral shapes among 120 relaxations in the learned potential PET-MAD and in another. r²SCAN+rVV10 relaxed the lowest few at each charge in the main cell of 108 sites at Γ, and HSE06, which has no dispersion here, relaxed the lowest few of those, and each charge's shape at the next. r²SCAN+rVV10 also tried HSE06's lowest. rev-vdW-DF2 relaxed only r²SCAN+rVV10's lowest, or failing that HSE06's. Each of these three functionals has its own lattice, which is held. Forces were brought under 0.025 eV/Å. The charges from −2 to +2 were tried. The screened hybrid is a single point on HSE06's structure. It is r²SCAN with a share of exact exchange that follows the sheet's calculated screening, from 6% at short range to 100% at long range. Spin–orbit coupling is only in the values that name it, which are single points with any moment along the normal. Each listed charge's lowest state in the main cell was tested by our DFT code's search for lower electronic states. A charged cell is corrected to a lone defect by our own form of the dielectric-slab correction (after Komsa and others, Phys. Rev. X 4, 031044), with r²SCAN+rVV10's static polarisabilities and the far atoms' potentials.", "lab_check_and_known_error": "This kind missed its lab check for levels, sites and ionisation energies, and passed it for the type of doping. The levels were measured by tunnelling in Mo and W dichalcogenides on substrates, while these sheets are free, and are themselves uncertain by 0.1 to 0.35 eV. With spin–orbit shifts added, HSE06's one-electron levels missed 21 measured depths by 0.30 eV on average (14% of the gap, against a mark of 10%), mostly by being shallower, and ordered 87% of clearly different pairs rightly. Its charge transition levels missed 12 by 0.29 eV (15%), the screened hybrid's by 0.27 (14%), and both ordered only 55% rightly. HSE06 had the measured type of doping in 24 of 26 cases, and the site, shape or spin in 10 of 14, some of them measured on thicker crystals, and two hosts' ionisation energies missed by 3% on average. Before doubtful measurements were set aside those were 25 of 29, 10 of 15 and, for three hosts, 6%. No formation energy was checked against a measurement. In r²SCAN+rVV10, and mostly in Mo and W dichalcogenides, a cell about twice as large moved formation energies and levels by 0.02 eV on average (under 1% of the mean energy or gap), though a shallow carrier's can move by 0.2. In that functional VASP repeated 49 formation energies to 0.02 eV on average (0.7% of their mean size), and 99 levels to under 0.01 eV (0.3% of the gap). In 59 cases from across this kind, a search with three times the starts found an HSE06 state that was over 0.1 eV lower (4% of a typical gap) at 10 of 195 charges, by up to 0.85 eV, though at none in a Mo or W dichalcogenide.", "definitions": "A defect counts as named while its guests stay near their sites and no other atom leaves its own by most of a bond. Other defects of the same atoms, such as swaps, weren't searched in full. Charge transition levels are thermodynamic, between the lowest shapes and spins found at each charge, and include the weakly screened energy of charging a sheet in vacuum. Of the band gaps, only the screened hybrid's and G₀W₀'s have that energy too, so a level just beyond another method's edge (a negative depth) can be inside a free sheet's gap. The screened hybrid's depths can be a few tenths of an eV too large, as its gap is mostly wider than G₀W₀'s and lacks spin–orbit coupling. A substrate or a dielectric would narrow the gap, and make donors and acceptors shallower. A carrier spreads over the cell if its mean weight on the outer half of the atoms is over 60% of that on all. A charge that is only such a carrier isn't counted, and a method that doesn't hold a charge has no value for its levels. A defect that is positive at mid-gap acts as a donor, and one that is negative as an acceptor, while a neutral one may still be a deep trap. There two charges are given where a level lies within 0.1 eV, and a neutral defect's spread carrier counts as given up. The screening length is 2π times the in-plane polarisability. One-electron levels are Kohn–Sham eigenvalues above that method's valence band, aligned by the far atoms with no charge correction. They're among the ten bands on either side of the last filled one, less those that spread over the cell. Without spin or spin–orbit coupling each holds two electrons. HSE06's solid reservoirs have r²SCAN+rVV10's cells, which are scaled to its own minimum unless they hold layers, chains or molecules. In a limit that is rich in one of the host's elements, the monolayer sets the other's, and no further compound is considered. A method in which the monolayer is unstable against its elements has no such limits. Heights count from the bent sheet, and nearest atoms are in Å from the defect's middle, with z along the normal. Moments are Hirshfeld's. A small v is a vacancy.", "notes": ["At the charge +2, r²SCAN+rVV10 didn't hold a further hole at the defect.", "At the charge +1, r²SCAN+rVV10 didn't hold a further hole at the defect.", "At the charge -2, HSE06 didn't hold a further electron at the defect.", "In the screened hybrid the charge -1 is stable over less than 0.15 eV, which is within the method's error."], "host_values": {"lattice_constants_Å": {"HSE06": [3.287], "r²SCAN+rVV10": [3.299], "rev-vdW-DF2": [3.304]}, "bonds_in_HSE06_Å": {"W–Se": [2.52]}, "band_gap_eV": {"HSE06": 2.08, "screened hybrid": 2.58, "r²SCAN+rVV10": 1.7, "rev-vdW-DF2": 1.6, "r²SCAN+rVV10 with spin–orbit coupling": 1.41, "G₀W₀ from r²SCAN, on HSE06's structure": 2.35}, "valence_band_from_the_vacuum_eV": {"HSE06": -5.47, "screened hybrid": -5.77, "r²SCAN+rVV10": -5.34, "rev-vdW-DF2": -5.31, "r²SCAN+rVV10 with spin–orbit coupling": -5.09}, "static_screening_length_in_r²SCAN+rVV10_Å": 44.1, "formation_energy_eV_per_formula_unit": {"HSE06": -1.94, "r²SCAN+rVV10": -1.62, "rev-vdW-DF2": -1.48}}, "formation_energy_when_neutral_eV": {"from bcc Mo, O₂ gas, bcc W and solid Se (P3_121)": {"HSE06": -1.68, "r²SCAN+rVV10": -2.14, "rev-vdW-DF2": -2.16}, "on the two limits": "They are lower bounds, since a guest's own compounds with the host's elements may form first, which can raise them by several eV.", "W-rich, with Mo from bcc Mo and O from O₂ gas": {"HSE06": -2.65, "r²SCAN+rVV10": -2.95, "rev-vdW-DF2": -2.9}, "Se-rich, with Mo from bcc Mo and O from O₂ gas": {"HSE06": -3.62, "r²SCAN+rVV10": -3.76, "rev-vdW-DF2": -3.64}}, "energy_to_part_it_into_its_two_neutral_defects_eV": {"HSE06": -0.07, "r²SCAN+rVV10": -0.06, "rev-vdW-DF2": -0.06}, "charge_with_the_Fermi_level_at_mid_gap": {"HSE06": "0", "screened hybrid": "0", "r²SCAN+rVV10": "0", "rev-vdW-DF2": "0"}, "charges_stable_within_the_gap": {"HSE06": [0], "screened hybrid": [0, -1]}, "charge_transition_levels": [{"transition": "(0/-1)", "from_the_vacuum_eV": {"HSE06": -3.3, "screened hybrid": -3.31}, "above_the_valence_band_eV": {"HSE06": 2.18, "screened hybrid": 2.46}, "below_the_conduction_band_eV": {"HSE06": -0.1, "screened hybrid": 0.12}}], "agreement_of_the_methods": "HSE06, r²SCAN+rVV10 and rev-vdW-DF2 agree on the sign of the formation energy from the elements, and span 0.48 eV, or 22% of the largest. HSE06, screened hybrid, r²SCAN+rVV10 and rev-vdW-DF2 agree on its charge at mid-gap. From the vacuum, the 2 functionals' (0/-1) levels span 0.01 eV, or 0% of HSE06's gap.", "states": [{"charge": 0, "method": "HSE06", "net_spin_μB": 0, "structure": "One Mo lies 0.06 Å along the normal and 0.11 Å sideways from a site of W, with 1 O at 2.08 Å, 5 Se at 2.51 (×2) and 2.54 (×3) Å and 6 W at 3.09 (×2), 3.27 (×2) and 3.36 (×2) Å. One O lies 0.69 Å inwards from a site of Se, with 2 W at 2.04 Å and 1 Mo at 2.08 Å. The two sites are 2.52 Å apart. The Mo and the O are 2.07 Å apart.", "Bader_charges_e": ["Mo +1.19", "O -1.15"], "one_electron_levels_in_the_gap_eV": {"HSE06": [], "r²SCAN+rVV10 with spin–orbit coupling": []}, "nearest_atoms": ["Mo 0.00 -0.90 -0.12", "O 0.00 0.90 0.90", "W -1.54 1.77 -0.12", "W 1.54 1.77 -0.12", "Se 1.59 -1.89 1.59", "Se -1.59 -1.89 1.59", "Se 1.63 -1.97 -1.71", "Se -1.63 -1.97 -1.71", "Se 0.00 0.88 -1.92", "Se -3.18 0.88 1.59", "Se 3.18 0.89 1.59", "Se -1.60 3.64 1.59", "Se 1.60 3.64 1.59", "W 1.63 -3.84 -0.02", "W -1.63 -3.84 -0.02", "W 3.26 -1.02 -0.06", "W -3.27 -1.01 -0.05", "W 0.00 4.65 -0.06"]}, {"charge": -1, "method": "HSE06", "net_spin_μB": 1, "structure": "One Mo lies 0.07 Å along the normal and 0.26 Å sideways from a site of W, with 1 O at 2.07 Å, 5 Se at 2.50, 2.54 (×2) and 2.56 (×2) Å and 6 W at 3.01 (×2), 3.26 (×2) and 3.56 (×2) Å. One O lies 0.66 Å inwards and 0.14 Å sideways from a site of Se, with 2 W at 2.03 Å and 1 Mo at 2.07 Å. The two sites are 2.52 Å apart. The Mo and the O are 2.07 Å apart.", "largest_moments_μB": ["Mo 0.70", "W 0.08", "W 0.08"], "Bader_charges_e": ["Mo +1.19", "O -1.14"], "one_electron_levels_in_the_gap_eV": {"HSE06": ["1.34: up, filled, 43% on W, 28% on Mo, 27% on Se", "0.22: down, filled, 60% on W, 31% on Se, 8% on Mo"]}, "charge_correction_eV": 0.75, "nearest_atoms": ["Mo 0.00 -0.89 -0.14", "O 0.00 0.89 0.92", "W -1.54 1.70 -0.13", "W 1.54 1.70 -0.13", "Se 1.55 -2.03 1.55", "Se -1.55 -2.03 1.55", "Se 0.00 0.84 -1.95", "Se 1.60 -2.12 -1.69", "Se -1.60 -2.12 -1.69", "Se 3.17 0.76 1.58", "Se -3.16 0.76 1.58", "Se -1.60 3.55 1.59", "Se 1.60 3.55 1.59", "W 3.26 -1.14 -0.06", "W -3.25 -1.14 -0.06", "W 1.63 -4.06 -0.02", "W -1.63 -4.06 -0.02", "W 0.00 4.56 -0.07"]}], "run_times": ["r²SCAN+rVV10 single point in our DFT code (48 atoms): 18 s on 4 vCPUs (AMD EPYC).", "r²SCAN+rVV10 rough relaxations of the search, up to eight in turn, in our DFT code, 14 runs (48 atoms): 102 to 6,624 s each on 4 vCPUs (AMD EPYC, Intel Xeon).", "relaxations with a learned potential, and not DFT (48 atoms): 11 s on one shared H100.", "relaxations with the learned potential PET-MAD, and not DFT (48 atoms): 98 s on 16 vCPUs (AMD EPYC).", "r²SCAN+rVV10 single point in our DFT code, 3 runs (108 atoms): 47 to 86 s each on 16 vCPUs (AMD EPYC, AMD EPYC 9755).", "r²SCAN+rVV10 relaxation in our DFT code, 9 runs (108 atoms): 95 to 555 s each on 16 vCPUs (AMD EPYC, Intel Xeon).", "HSE06 single point in our DFT code (108 atoms): 17 s on one H200.", "HSE06 relaxation in our DFT code, 5 runs (108 atoms): 15 to 48 s each on one H100.", "HSE06 search for a lower electronic state in our DFT code, 2 runs (108 atoms): 61 to 80 s each on one H100.", "r²SCAN+rVV10 search for a lower electronic state in our DFT code (108 atoms): 447 s on 16 vCPUs (AMD EPYC).", "screened hybrid single point in our DFT code (108 atoms): 36 s on one H200.", "screened hybrid single point with a search for a lower electronic state in our DFT code, 2 runs (108 atoms): 70 to 137 s each on one H100.", "rev-vdW-DF2 single point in our DFT code (108 atoms): 42 s on 16 vCPUs (AMD EPYC).", "rev-vdW-DF2 relaxation with a search for a lower electronic state in our DFT code, 2 runs (108 atoms): 73 to 601 s each on 16 vCPUs (AMD EPYC, Intel Xeon).", "r²SCAN+rVV10 spin–orbit single point in our DFT code (108 atoms): 15 s on one H200.", "r²SCAN+rVV10 spin–orbit single point with a search for a lower electronic state in our DFT code (108 atoms): 36 s on one H100."]}